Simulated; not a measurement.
{"title": "GeF₂ leaving (*Ge)₂(*GeF)GeF, with its neighbour's F, on bare Ge(100), with buckled dimers (p(2×2)) (after 1 F₂)", "sort": "elimination of a divalent product", "process": "chemical etching, by neutral molecules or atoms in a vacuum, with no ions, light or solvent", "equation": "(*Ge)₂(*GeF)GeF → the surface without it + GeF₂(g)", "notation": "A star marks an atom that is bound to the rest of the solid, a dot a dangling bond, and (g) one molecule or atom in the gas.", "surface": "bare Ge(100), with buckled dimers (p(2×2)). The surface had already been through *Ge + *Ge + F₂(g) → *Ge–F + *Ge–F. Each earlier step gave the lowest such product that a search found, whatever its barrier.", "series": [{"series": "A surface atom takes its neighbour's end group and leaves with two (the earlier steps: 1 × F₂; the group that moves: F)", "what_changes": "the surface and its site", "here": "bare Ge(100), with buckled dimers (p(2×2)); Ge"}, {"series": "A surface atom takes its neighbour's end group and leaves with two (the surface: bare Ge(100), with buckled dimers (p(2×2)); the earlier steps: 1 × X₂; the group that moves: X; the atom: Ge)", "what_changes": "the halogen X", "here": "F"}], "method": {"slab": "The slab was cut from the bulk crystal, with 7 atomic layers and an H-capped back. The lowest 2 layers and their H are held. For this record DFT relaxed all but the 32 held atoms of the slab's 74 (Ge₅₆H₁₆F₂), in a periodic cell of 11.31 by 11.31 Å at 90° (1.28 nm²) that is 25 Å high.", "dft": "Plane-wave PAW DFT, with a cutoff of 570 eV (around which the plane waves fade out), a 2×2 mesh of k-points shifted from Γ by 0.5 and 0.5 of a step, Gaussian smearing of 0.01 eV and a dipole correction. Each gas is one molecule in a box, at the same cutoff. Structures were converged on r²SCAN+rVV10's own forces, to 0.03 eV/Å unless a doubt says otherwise, by our optimiser, in which a learned potential only chooses the next point. Each energy is then a single point with a search for lower electronic states, magnetic ones included. The values in HSE06-D3(BJ), rev-vdW-DF2 and RPBE are such single points on r²SCAN+rVV10's structures, and not those methods' own minima or saddles. RPBE has no dispersion term, so can put a state that dispersion binds, as it does a large adsorbed molecule, far too high.", "search": "Paths were searched with the potential PET-MAD (PET-MAD-S 1.6, learned from r²SCAN without spin), with D3(BJ) added. From 3 choices of reacting atoms it relaxed 98 poses with the bonds half made, tried to climb from 14 of them to saddles, and drove the bonds from 10 other starts, and found 6 paths, repeats included. The choices were of these sorts: directly; with the two other neighbours drawn together; with the giver drawn towards the vacancy. 5 of the lowest paths were then tried in DFT. The record gives the lowest, preferring those without side reactions. Each saddle has a negative curvature in DFT, and was followed down on both sides. A lower path, or another reaction altogether, may exist. Beside those counts, a second search from 28 new starts, with another learned potential, offered DFT two further paths. The lowest product was also sought by a second search, from new starts.", "zero_point_terms": "They are harmonic, from the vibrations of 15 atoms at and around the reacting bonds, with all the others held.", "warnings": "The optimiser's points go through the program's interface for dynamics, which can warn of a trajectory's energy whenever the search jumps to an unrelated structure. A real change of electronic state at a given structure shows against its single point, and is then listed as a doubt."}, "known_errors": ["Against seven measured activation energies of eliminations from silanes, halodisilanes and germanes in the gas, r²SCAN+rVV10 with zero-point terms was off by 0.18 eV on average (8%), and missed our mark on the changes between like reactions (0.28 eV off, or about 100% of their mean size). On those molecules ωB97M-V (7%) and CCSD(T) (5%) met our marks. Taking SiF₂, SiCl₂, GeCl₂ or GeBr₂ out of a whole dimer on a perfect (100) terrace needed about twice the energy that their measured desorption temperatures imply (2.1 eV or 93% more, for an assumed prefactor of 10¹⁴ per second), which missed our mark, so a real face probably loses them by another route.", "In a random 44 steps with a whole barrier, a harder search from another seed moved that by a mean 0.04 eV (3%), and lowered no highest saddle by over 0.05 eV, but in two it found only a barrier 0.3 or 0.5 eV (5 or 48%) higher. Of eight with a partial or stray path, it lowered one by 1.05 eV (75% of those barriers' mean). Of 11 with no barrier, it gave a saddle in one. ", "Energies are electronic ones, extrapolated to no smearing, with no zero-point, thermal or entropy terms and no spin–orbit coupling. They hold for this slab and coverage, and the slab's size wasn't varied for this case.", "A surface that earlier steps prepared may not be in its lowest form. "], "doubts": ["This takes an atom from a perfect terrace, and leaves its neighbour stranded beside the vacancy. On a real face that neighbour can move away, and atoms at steps and defects can leave first, which weren't calculated.", "The p(2×2) buckling stands in for the real face's closely related c(4×2).", "Some of these results are doubtful; see the notes after them."], "reacting_bonds": {"mechanism_searched": "The reacting Ge atom takes F from a neighbour to which it's bonded, and parts from all three of its neighbours. It may rest on others before it desorbs.", "site_and_mechanism": "directly", "bonds_to_form": ["Ge50–F74"], "bonds_to_break": ["Ge53–F74", "Ge50–Ge42", "Ge50–Ge47", "Ge50–Ge53"]}, "outcome": "Three saddles were found on the path. The step's largest rise is from the surface before the step to the products apart. The group first moves to another site (Ge50–Ge52 and Ge55–F73 formed), so the saddles are those of that move, and not of its leaving.", "values": [{"quantity": "barrier, for a move to another site", "definition": "The energy of saddle 3 less that of the surface before the step. It's the path's largest rise from a minimum to a later saddle. Each method takes its own largest such value, among the sound states that it calculated, so in HSE06-D3(BJ) and RPBE it's from the surface before the step to saddle 2; and in rev-vdW-DF2 it's from the surface before the step to saddle 1.", "eV": {"r²SCAN+rVV10": 2.19, "HSE06-D3(BJ)": 2.45, "rev-vdW-DF2": 1.57, "RPBE": 1.72}, "agreement": "The slab's 3 methods with dispersion span 0.88 eV, or 40% of r²SCAN+rVV10's value.", "zero_point_term_to_add_eV": {"r²SCAN+rVV10": -0.08}}, {"quantity": "reverse barrier, for a move to another site", "definition": "The energy of saddle 1 less that of intermediate 1. It's the largest such rise on the way back from the path's end. Each method takes its own largest such value, among the sound states that it calculated, so in RPBE it's from the path's end to saddle 2.", "eV": {"r²SCAN+rVV10": 0.4, "HSE06-D3(BJ)": 0.38, "rev-vdW-DF2": 0.26, "RPBE": 0.19}, "agreement": "The slab's 3 methods with dispersion span 0.14 eV, or 35% of r²SCAN+rVV10's value.", "zero_point_term_to_add_eV": {"r²SCAN+rVV10": -0.01}}, {"quantity": "largest rise", "definition": "Each method's own largest rise from one state to a later one, between the reactants and the products, among the states that it calculated. In r²SCAN+rVV10 it's from the surface before the step to the products apart.", "eV": {"r²SCAN+rVV10": 3.29, "HSE06-D3(BJ)": 3.44, "rev-vdW-DF2": 2.37, "RPBE": 1.97}, "agreement": "The slab's 3 methods with dispersion span 1.07 eV, or 33% of r²SCAN+rVV10's value.", "zero_point_term_to_add_eV": {"r²SCAN+rVV10": -0.09}}, {"quantity": "reaction energy", "definition": "The energy of the products apart less that of the surface before the step. It's negative where the step releases energy. The surface after is the lowest of 3 relaxed forms.", "eV": {"r²SCAN+rVV10": 3.29, "HSE06-D3(BJ)": 3.44, "rev-vdW-DF2": 2.37, "RPBE": 1.97}, "agreement": "The slab's 3 methods with dispersion agree on the sign, and span 1.07 eV, or 33% of r²SCAN+rVV10's value. RPBE, without dispersion, has the same sign as r²SCAN+rVV10.", "zero_point_term_to_add_eV": {"r²SCAN+rVV10": -0.09}}, {"quantity": "reaction energy before anything leaves, for a move to another site", "definition": "The energy of the path's end less that of the surface before the step.", "eV": {"r²SCAN+rVV10": 2.19, "HSE06-D3(BJ)": 2.35, "rev-vdW-DF2": 1.42, "RPBE": 1.53}, "agreement": "The slab's 3 methods with dispersion agree on the sign, and span 0.93 eV, or 42% of r²SCAN+rVV10's value. RPBE, without dispersion, has the same sign as r²SCAN+rVV10.", "zero_point_term_to_add_eV": {"r²SCAN+rVV10": -0.08}}, {"quantity": "desorption energy of what leaves", "definition": "The energy of the products apart less that of the path's end. It includes the surface's relaxation afterwards, and no barrier to it was searched for.", "eV": {"r²SCAN+rVV10": 1.11, "HSE06-D3(BJ)": 1.09, "rev-vdW-DF2": 0.94, "RPBE": 0.44}, "agreement": "The slab's 3 methods with dispersion agree on the sign, and span 0.17 eV, or 15% of r²SCAN+rVV10's value. RPBE, without dispersion, has the same sign as r²SCAN+rVV10.", "zero_point_term_to_add_eV": {"r²SCAN+rVV10": -0.01}}], "notes": ["A separate search over sites and conformers found no product of this equation alone that lies more than 0.05 eV below this path's.", "HSE06-D3(BJ)'s values are less sure, since the program warned of saddle 3 (dispersion reference change)."], "states": {"about": "All of these are r²SCAN+rVV10's, unless a key names another method. An atom's number is its place in the cell, and a bonded neighbour is any atom within about 1.3 times the sum of the covalent radii, which at a saddle can be a mere contact. Energies count from the surface before the step, with any arriving gas far away. An imaginary wavenumber is from DFT's curvature along a direction that the optimiser's model gave, so its size is a lower limit. Bader's charges are left out where their basins were doubtful, and on a slab with covalent bonds between like atoms, where their signs can mislead. Löwdin's are on another scale, and are too positive by the electrons that their orbitals miss, as their mean shows. Atoms' moments are Hirshfeld's. A slab's gap and edges are those of the whole thin slab at its k-points, surface states and underside included, so they aren't the material's own. Those points omit Γ, so they can overstate even the slab's gap, and serve only to compare states. Where a molecule has no bound empty level, its LUMO is a state of its box. The dipole is the whole cell's, and is positive where its positive end is on top.", "in_order": [{"state": "the surface before the step", "is": "a minimum", "energy_eV": 0.0, "lengths_Å": {"Ge50–F74": 3.46, "Ge53–F74": 1.76, "Ge50–Ge42": 2.46, "Ge50–Ge47": 2.46, "Ge50–Ge53": 2.53}, "bonded_neighbours_Å": {"Ge42": "Ge49 2.44, Ge50 2.46, Ge34 2.47, Ge37 2.49", "Ge47": "Ge55 2.44, Ge50 2.46, Ge39 2.47, Ge38 2.50", "Ge50": "F73 1.75, Ge47 2.46, Ge42 2.46, Ge53 2.53", "Ge53": "F74 1.76, Ge45 2.46, Ge46 2.46, Ge50 2.53", "F74": "Ge53 1.76"}, "loewdin_charges_e": {"Ge42": -0.04, "Ge47": -0.04, "Ge50": 0.59, "Ge53": 0.56, "F74": -0.48, "mean of all atoms": 0.03}, "gap_eV": {"r²SCAN+rVV10": 0.58, "HSE06-D3(BJ)": 0.94}, "band_edges_from_the_vacuum_eV": {"r²SCAN+rVV10": {"highest_filled": -5.57, "lowest_empty": -4.99}, "HSE06-D3(BJ)": {"highest_filled": -5.72, "lowest_empty": -4.78}}, "dipole_e_Å": -0.55}, {"state": "the path's start", "is": "a minimum", "energy_eV": 0.0, "lengths_Å": {"Ge50–F74": 3.46, "Ge53–F74": 1.76, "Ge50–Ge42": 2.46, "Ge50–Ge47": 2.46, "Ge50–Ge53": 2.53}}, {"state": "saddle 1", "is": "a saddle", "energy_eV": 2.17, "lengths_Å": {"Ge50–F74": 3.61, "Ge53–F74": 1.78, "Ge50–Ge42": 3.37, "Ge50–Ge47": 4.7, "Ge50–Ge53": 2.61}, "angles_deg": {"Ge53–F74–Ge50": 43, "Ge42–Ge50–F74": 119, "Ge47–Ge50–F74": 92, "Ge53–Ge50–F74": 28}, "imaginary_wavenumber_per_cm": 43, "bonded_neighbours_Å": {"Ge42": "Ge49 2.46, Ge34 2.51, Ge37 2.51", "Ge47": "Ge55 2.48, Ge39 2.50, Ge38 2.52", "Ge50": "F73 1.75, Ge53 2.61, Ge52 2.65", "Ge53": "F74 1.78, Ge45 2.47, Ge46 2.48, Ge50 2.61", "F74": "Ge53 1.78"}, "loewdin_charges_e": {"Ge42": -0.06, "Ge47": -0.06, "Ge50": 0.63, "Ge53": 0.52, "F74": -0.48, "mean of all atoms": 0.03}, "moments_muB": {"cell": 1.0, "Ge50": 0.19, "Ge53": 0.15}, "gap_eV": {"r²SCAN+rVV10": 0.0, "HSE06-D3(BJ)": 0.2}, "dipole_e_Å": -0.46, "other_bonds_since_the_reactants": "Ge50–Ge52 formed"}, {"state": "intermediate 1", "is": "a minimum", "energy_eV": 1.77, "lengths_Å": {"Ge50–F74": 3.23, "Ge53–F74": 1.79, "Ge50–Ge42": 4.66, "Ge50–Ge47": 5.95, "Ge50–Ge53": 2.65}, "bonded_neighbours_Å": {"Ge42": "Ge49 2.44, Ge37 2.49, Ge34 2.50", "Ge47": "Ge55 2.46, Ge39 2.51, Ge38 2.55", "Ge50": "F73 1.77, Ge52 2.57, Ge53 2.65, Ge45 2.97", "Ge53": "F74 1.79, Ge45 2.46, Ge46 2.51, Ge50 2.65", "F74": "Ge53 1.79"}, "loewdin_charges_e": {"Ge42": -0.06, "Ge47": -0.07, "Ge50": 0.57, "Ge53": 0.5, "F74": -0.48, "mean of all atoms": 0.03}, "gap_eV": {"r²SCAN+rVV10": 0.29, "HSE06-D3(BJ)": 0.45}, "dipole_e_Å": -0.1, "other_bonds_since_the_reactants": "Ge45–Ge50 and Ge50–Ge52 formed"}, {"state": "saddle 2", "is": "a saddle", "energy_eV": 2.18, "lengths_Å": {"Ge50–F74": 2.32, "Ge53–F74": 1.91, "Ge50–Ge42": 5.44, "Ge50–Ge47": 5.95, "Ge50–Ge53": 3.01}, "angles_deg": {"Ge53–F74–Ge50": 91, "Ge42–Ge50–F74": 87, "Ge47–Ge50–F74": 100, "Ge53–Ge50–F74": 39}, "imaginary_wavenumber_per_cm": 108, "bonded_neighbours_Å": {"Ge42": "Ge49 2.48, Ge34 2.51, Ge37 2.52", "Ge47": "Ge55 2.49, Ge39 2.50, Ge38 2.51", "Ge50": "F73 1.77, F74 2.32, Ge52 2.62", "Ge53": "F74 1.91, Ge45 2.49, Ge46 2.51", "F74": "Ge53 1.91, Ge50 2.32"}, "loewdin_charges_e": {"Ge42": -0.04, "Ge47": -0.05, "Ge50": 0.74, "Ge53": 0.35, "F74": -0.47, "mean of all atoms": 0.03}, "moments_muB": {"cell": 1.0, "Ge53": 0.33}, "gap_eV": {"r²SCAN+rVV10": 0.0, "HSE06-D3(BJ)": 0.0}, "dipole_e_Å": -0.08, "other_bonds_since_the_reactants": "Ge50–Ge52 formed"}, {"state": "intermediate 2", "is": "a minimum", "energy_eV": 1.93, "lengths_Å": {"Ge50–F74": 1.95, "Ge53–F74": 2.09, "Ge50–Ge42": 5.89, "Ge50–Ge47": 5.84, "Ge50–Ge53": 3.63}, "other_bonds_since_the_reactants": "Ge50–Ge52 formed"}, {"state": "saddle 3", "is": "a saddle", "energy_eV": 2.19, "lengths_Å": {"Ge50–F74": 1.79, "Ge53–F74": 3.2, "Ge50–Ge42": 6.51, "Ge50–Ge47": 5.14, "Ge50–Ge53": 4.46}, "angles_deg": {"Ge53–F74–Ge50": 124, "Ge42–Ge50–F74": 68, "Ge47–Ge50–F74": 104, "Ge53–Ge50–F74": 36}, "imaginary_wavenumber_per_cm": 49, "bonded_neighbours_Å": {"Ge42": "Ge49 2.52, Ge34 2.53, Ge37 2.54", "Ge47": "Ge38 2.46, Ge39 2.48, Ge55 2.53", "Ge50": "F74 1.79, F73 1.89, Ge52 2.77", "Ge53": "Ge45 2.47, Ge46 2.49", "F74": "Ge50 1.79"}, "loewdin_charges_e": {"Ge42": -0.01, "Ge47": 0.0, "Ge50": 0.81, "Ge53": 0.13, "F74": -0.49, "mean of all atoms": 0.03}, "gap_eV": {"r²SCAN+rVV10": 0.18, "HSE06-D3(BJ)": 0.33}, "dipole_e_Å": -0.13, "other_bonds_since_the_reactants": "Ge50–Ge52 and Ge55–F73 formed"}, {"state": "the path's end", "is": "a minimum", "energy_eV": 2.19, "lengths_Å": {"Ge50–F74": 1.78, "Ge53–F74": 3.35, "Ge50–Ge42": 6.57, "Ge50–Ge47": 5.07, "Ge50–Ge53": 4.57}, "bonded_neighbours_Å": {"Ge42": "Ge49 2.53, Ge34 2.53, Ge37 2.54", "Ge47": "Ge38 2.45, Ge39 2.47, Ge55 2.54", "Ge50": "F74 1.78, F73 1.97, Ge52 2.77", "Ge53": "Ge45 2.47, Ge46 2.48", "F74": "Ge50 1.78"}, "loewdin_charges_e": {"Ge42": -0.01, "Ge47": 0.0, "Ge50": 0.8, "Ge53": 0.12, "F74": -0.48, "mean of all atoms": 0.03}, "gap_eV": {"r²SCAN+rVV10": 0.18, "HSE06-D3(BJ)": 0.34}, "dipole_e_Å": -0.08, "other_bonds_since_the_reactants": "Ge50–Ge52 and Ge55–F73 formed"}, {"state": "the surface after the step", "is": "a minimum", "bonded_neighbours_Å": {"Ge42": "Ge34 2.52, Ge49 2.52, Ge37 2.52", "Ge47": "Ge39 2.51, Ge55 2.51, Ge38 2.52", "Ge53": "Ge45 2.47, Ge46 2.48"}, "loewdin_charges_e": {"Ge42": -0.01, "Ge47": -0.02, "Ge53": 0.11, "mean of all atoms": 0.03}, "gap_eV": {"r²SCAN+rVV10": 0.17, "HSE06-D3(BJ)": 0.29}, "band_edges_from_the_vacuum_eV": {"r²SCAN+rVV10": {"highest_filled": -5.05, "lowest_empty": -4.88}, "HSE06-D3(BJ)": {"highest_filled": -5.1, "lowest_empty": -4.8}}, "dipole_e_Å": -0.19}, {"state": "the leaving gas", "is": "a molecule of GeF₂", "lengths_Å": {"Ge50–F74": 1.74}, "bonded_neighbours_Å": {"Ge50": "F73 1.74, F74 1.74", "F74": "Ge50 1.74"}, "loewdin_charges_e": {"Ge50": 1.08, "F74": -0.47, "mean of all atoms": 0.05}, "homo_lumo_gap_eV": {"r²SCAN+rVV10": 4.84, "HSE06-D3(BJ)": 5.73}}]}, "structures": {"about": "Positions in Å of the reacting groups and the atoms that hold them, with the vacuum along +z. The minima and saddles are r²SCAN+rVV10's. The slab is periodic in its plane, so two bonded atoms may be printed a cell apart.", "the path's start": "Ge34 5.64 8.49 12.70; Ge37 8.52 5.63 12.46; Ge38 11.35 8.45 12.46; Ge39 8.48 11.33 12.70; Ge42 7.12 7.01 14.00; Ge45 9.74 4.20 14.05; Ge46 12.76 7.23 14.05; Ge47 9.96 9.84 14.01; Ge49 6.35 4.87 14.87; Ge50 9.09 7.87 15.20; Ge52 8.09 3.23 15.70; Ge53 10.88 6.09 15.15; Ge55 12.10 10.61 14.87; F73 8.66 8.30 16.84; F74 11.26 5.71 16.82", "saddle 1": "Ge34 5.69 8.48 12.73; Ge37 8.52 5.75 12.44; Ge38 11.27 8.47 12.56; Ge39 8.52 11.26 12.74; Ge42 7.33 7.20 14.11; Ge45 9.80 4.20 13.81; Ge46 12.73 7.20 14.07; Ge47 9.68 9.57 14.17; Ge49 6.29 5.05 14.68; Ge50 8.97 5.60 16.58; Ge52 8.06 3.41 15.40; Ge53 11.21 5.62 15.24; Ge55 11.89 10.49 14.78; F73 9.20 5.53 18.32; F74 12.34 4.45 15.98", "saddle 2": "Ge34 5.68 8.48 12.72; Ge37 8.44 5.75 12.47; Ge38 11.28 8.45 12.57; Ge39 8.53 11.25 12.71; Ge42 7.41 7.34 14.14; Ge45 9.82 4.32 13.86; Ge46 12.72 7.13 14.08; Ge47 9.72 9.60 14.16; Ge49 6.41 5.15 14.74; Ge50 10.00 3.51 17.00; Ge52 8.02 3.33 15.29; Ge53 11.02 5.86 15.41; Ge55 11.94 10.54 14.78; F73 10.65 1.93 16.51; F74 11.97 4.35 16.10", "saddle 3": "Ge34 5.65 8.51 12.75; Ge37 8.48 5.69 12.50; Ge38 11.26 8.44 12.53; Ge39 8.46 11.28 12.66; Ge42 7.45 7.36 14.11; Ge45 9.93 4.34 13.98; Ge46 12.65 7.13 14.14; Ge47 9.69 9.61 14.03; Ge49 6.55 5.12 14.85; Ge50 9.95 2.26 17.29; Ge52 8.19 3.25 15.38; Ge53 10.69 6.22 15.38; Ge55 11.77 10.71 14.97; F73 10.59 0.71 16.41; F74 11.22 3.31 16.59", "the path's end": "Ge34 5.64 8.51 12.75; Ge37 8.48 5.68 12.51; Ge38 11.26 8.43 12.52; Ge39 8.46 11.28 12.66; Ge42 7.45 7.37 14.11; Ge45 9.94 4.34 13.98; Ge46 12.66 7.15 14.15; Ge47 9.71 9.62 14.01; Ge49 6.57 5.12 14.85; Ge50 9.93 2.18 17.28; Ge52 8.21 3.24 15.37; Ge53 10.68 6.26 15.35; Ge55 11.74 10.75 15.04; F73 10.69 0.56 16.46; F74 11.23 3.21 16.61"}, "notes_on_the_results": {"doubts": ["Another proposed path, which might be lower, came to nothing in DFT. The path has a hump, beyond which no minimum was found.", "In saddle 1 and saddle 2 the total moment doesn't fit the number of electrons, since levels are partly filled over the k-points. That is no true spin state of one reacting site.", "At saddle 3 none of the step's own bonds is clearly forming or breaking: each is either well beyond a bond's length or little changed by the unstable mode, in which F73 moves most. So it's either a very loose saddle or that of another motion on the way, such as a group's turning. Values that rest on it are this path's, and a better path may lie lower.", "The single point of saddle 1 has a force of 0.16 eV/Å, where the run that made its structure had 0.03. That run had no spin, and the single point has moments.", "The single point of saddle 2 has a force of 0.32 eV/Å, where the run that made its structure had 0.02. That run had no spin, and the single point has moments."]}, "run_times": ["search for the lowest product with the learned potential PET-MAD and D3(BJ), 2 runs (74 atoms): 140 to 247 s each on 16 vCPUs (AMD EPYC).", "r²SCAN+rVV10 relaxation, with the learned potential PET-MAD choosing the steps, 10 runs (71 to 74 atoms): 41 to 432 s each on 16 vCPUs (AMD EPYC, AMD EPYC 9755, Intel Xeon 6975P-C).", "r²SCAN+rVV10 single point, with a search for lower electronic states, 30 runs (71 to 74 atoms): 121 to 1,131 s each on 16 vCPUs (AMD EPYC, AMD EPYC 9755, Intel Xeon, Intel Xeon 6975P-C).", "r²SCAN+rVV10 relaxation of a molecule in the DFT code, with the learned potential PET-MAD choosing the steps, 2 runs (2 to 3 atoms): 16 to 43 s each on 8 vCPUs (AMD EPYC, AMD EPYC 9755).", "r²SCAN+rVV10 single point of a molecule in the DFT code, with a search for lower electronic states, 2 runs (2 to 3 atoms): 18 to 35 s each on 8 vCPUs (AMD EPYC, AMD EPYC 9755).", "relaxations with the learned potential PET-MAD and D3(BJ) (74 atoms): 123 s on 8 vCPUs (AMD EPYC).", "search for the step's paths with the learned potential PET-MAD and D3(BJ) (74 atoms): 3,054 s on 16 vCPUs (AMD EPYC).", "starts for a second search with the learned potential PET-MAD and D3(BJ) (74 atoms): 289 s on 8 vCPUs (AMD EPYC).", "searches for saddles and their ends with a learned potential, and not DFT (74 atoms): 63 s on one shared H100.", "single points on a second search's paths with the learned potential PET-MAD and D3(BJ) (74 atoms): 127 s on 4 vCPUs (AMD EPYC).", "r²SCAN+rVV10 search for saddles and their ends in the DFT code, with the learned potential PET-MAD choosing the steps, 3 runs (74 atoms): 4,549 to 16,387 s each on 16 vCPUs (AMD EPYC).", "first guesses at the step's saddles with the learned potential PET-MAD and D3(BJ) (74 atoms): 229 s on 16 vCPUs (AMD EPYC).", "relaxations with a learned potential, and not DFT (71 atoms): 11 s on one shared H100.", "checks of the proposed structures with the learned potential PET-MAD and D3(BJ) (74 atoms): 39 s on 8 vCPUs (AMD EPYC).", "rev-vdW-DF2 single point of a molecule in the DFT code, with a search for lower electronic states (3 atoms): 36 s on 8 vCPUs (AMD EPYC 9755).", "RPBE single point of a molecule in the DFT code, with a search for lower electronic states (3 atoms): 20 s on 8 vCPUs (AMD EPYC 9755).", "HSE06-D3(BJ) single point of a molecule in the DFT code, with a search for lower electronic states (3 atoms): 25 s on 8 vCPUs (AMD EPYC 9755).", "rev-vdW-DF2 single point, with a search for lower electronic states, 2 runs (74 atoms): 98 to 126 s each on 16 vCPUs (AMD EPYC).", "RPBE single point, with a search for lower electronic states, 2 runs (74 atoms): 92 to 220 s each on 16 vCPUs (AMD EPYC, Intel Xeon).", "HSE06-D3(BJ) single point, with a search for lower electronic states (74 atoms): 26 s on one H200.", "rev-vdW-DF2 single points on 5 structures in the DFT code, with a search for lower electronic states (74 atoms): 836 s on 16 vCPUs (Intel Xeon).", "RPBE single points on 5 structures in the DFT code, with a search for lower electronic states (74 atoms): 655 s on 16 vCPUs (AMD EPYC).", "HSE06-D3(BJ) single points on 5 structures in the DFT code, with a search for lower electronic states (74 atoms): 4,530 s on 32 vCPUs (AMD EPYC 9755).", "r²SCAN+rVV10 force constants by finite differences in the DFT code, 7 runs (71 to 74 atoms): 1,215 to 2,597 s each on 16 vCPUs (AMD EPYC 9755, Intel Xeon 6975P-C).", "r²SCAN+rVV10 force constants by finite differences in the DFT code (3 atoms): 85 s on 8 vCPUs (AMD EPYC 9755).", "HSE06-D3(BJ) single point, with a search for lower electronic states (74 atoms): 1,657 s on 16 vCPUs (Intel Xeon)."]}